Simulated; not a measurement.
{"reaction": "SbH2(NHMe) → SbH + MeNH2", "what": "Reductive elimination of H–NHMe from dihydrido(methylamido)antimony, in the gas", "ligands": {"NHMe": "methylamido"}, "about": "Each species is calculated as one uncharged molecule in vacuum, in its lowest form found, whatever its form in a real solid, liquid or vapour. Molecules are chosen to fill series, and some have never been made.", "series": ["Reductive elimination of H–NHMe from MH2(NHMe), in the gas", "Reductive elimination of H–X from SbH2X, in the gas"], "method": {"program": "The DFT code, in Gaussian basis sets, with all electrons and scalar relativity (X2C).", "structures": "Shapes, conformers and spins were searched with the learned potential OrbMol-v2. The lowest few of each spin were then relaxed in PBE0-D3(BJ), which also gave the harmonic vibrations. That used x2c-TZVPPall on C and H, and the energies' basis on other atoms.", "energies": "Single points on those structures, each with a search for lower electronic states, in x2c-TZVPPall (quadruple zeta from K on) with added diffuse functions, and with no counterpoise correction. Open shells are unrestricted, and so is a singlet where that lowers it. Each species has the spin that is lowest in ωB97M-V, which is the main method. ωB97M(2) is a double hybrid.", "CCSD(T)": "On restricted Hartree–Fock orbitals, in x2c-TZVPPall, plus MP2's change on going to x2c-QZVPPall with added diffuse functions. Hf to Hg instead have cc-pwCVTZ-PP and cc-pwCVQZ-PP, with core potentials. The valence is correlated, with any shells just under it, and the rest is frozen. It isn't extrapolated to a complete basis.", "thermal_terms": "An ideal gas at 1 bar, of rigid rotors with PBE0-D3(BJ)'s unscaled harmonic vibrations. The entropy of modes under about 100 cm⁻¹ is damped by Grimme's formula. Only one conformer counts, so entropies and free energies of floppy molecules are rough. All the methods share these terms, and the spin–orbit shift.", "charges_and_bond_orders": "Intrinsic charges and spin populations come from the DFT code's own form of intrinsic atomic orbitals, and bond orders are Wiberg–Mayer indices in similar orbitals.", "spin_orbit_coupling": "Its shift is that of self-consistent two-component PBE0, in a triple-zeta basis with spin–orbit core potentials on heavy atoms. A light degenerate radical has its first-order lowering instead, and a free F, Cl or Br atom has its hydride's shift plus that lowering (an atom's from the DFT code's built-in PBE atom)."}, "check_against_measurements": "This reaction counts as unchecked, as the check had too few cases like it. On 16 measured enthalpies of reductive elimination (of H2, CH4, SiH4 or a halogen, mostly from groups 13 and 14), ωB97M-V is off by a mean of 11 kJ/mol (3.7%), and passes the marks that were set beforehand.", "check_of_the_search": "Of 139 random reactions that were searched again, with 2.5 times the effort and other random starts, 0 of 263 species and 2 of 32 saddles came out over 4 kJ/mol lower. The largest fall in a barrier was 41 kJ/mol (13%). The reaction enthalpies moved by a mean of 0.1 kJ/mol (0.04%). That leaves out 1 whose repeat hadn't ended.", "products_less_reactants": {"enthalpy_at_298_K_kJ_per_mol": {"ωB97M-V": 73.1, "PBE0-D3(BJ)": 74.8, "r²SCAN-D4": 73.0, "ωB97M(2)": 79.1, "CCSD(T)": 72.1}, "agreement": "The 5 values agree on its sign. They span 7 kJ/mol, or 10% of ωB97M-V's.", "its_parts_kJ_per_mol": {"ωB97M-V electronic energy": 69.8, "spin–orbit shift": -4.3, "PBE0-D3(BJ) zero-point energy": 3.0, "heating to 298 K": 4.7}, "PBE0-D3(BJ)_entropy_at_298_K_J_per_mol_K": 135, "ωB97M-V_Gibbs_energy_at_1_bar_kJ_per_mol": {"298 K": 33, "500 K": 5, "700 K": -21}, "D3(BJ)_dispersion's_part_of_PBE0's_value_kJ_per_mol": 8.2}, "barrier": {"path": "One step, in the reactant's spin, in which a hydrogen moves from the centre to the ligand, which leaves. No other mechanism was searched, and one may be faster. No saddle in the product's spin was searched, nor the crossing to it, so the real rate may be higher or lower by powers of ten.", "search": "It's the lowest found in 16 tries with the learned potential OrbMol-v2, refined in PBE0-D3(BJ). It was followed downhill to both sides in PBE0-D3(BJ) too.", "check_against_measurements": "This reaction counts as unchecked, as the check had too few cases like it. A check on 9 measured activation energies (of β-hydride elimination from alkyls of B, Al and Ga, and of the decay of SiH4, Si2H6 and GeH4) missed its marks, as only 5 gave a saddle in PBE0. With ωB97M-V added for such saddles, 9 of the same cases give one, and ωB97M-V is off by a mean of 10 kJ/mol (6.3%), and most on Si2H6, whose saddle lies under its products. Its changes between like molecules are 83% off, and too few are clear for a verdict.", "notes": ["The saddle is a singlet, and leads to products of that spin or to their complex. Reaching the triplet product needs a change of spin, and a saddle in that spin may lie lower."], "from_the_separate_reactants_to_the_saddle_without_tunnelling": {"enthalpy_at_298_K_kJ_per_mol": {"ωB97M-V": 183.0, "PBE0-D3(BJ)": 170.4, "r²SCAN-D4": 164.9, "ωB97M(2)": 180.8, "CCSD(T)": 175.1}, "agreement": "The 5 values agree on its sign. They span 18 kJ/mol, or 10% of ωB97M-V's.", "its_parts_kJ_per_mol": {"ωB97M-V electronic energy": 189.8, "spin–orbit shift": -1.1, "PBE0-D3(BJ) zero-point energy": -5.5, "heating to 298 K": -0.2}, "PBE0-D3(BJ)_entropy_at_298_K_J_per_mol_K": -1, "ωB97M-V_Gibbs_energy_at_1_bar_kJ_per_mol": {"298 K": 183, "500 K": 183, "700 K": 184}, "D3(BJ)_dispersion's_part_of_PBE0's_value_kJ_per_mol": 0.0}, "saddle_in_PBE0-D3(BJ)": {"imaginary_wavenumber_cm⁻¹": 1499, "breaking": [{"bond": "Sb–H", "length_Å": 1.81, "order": 0.68}, {"bond": "Sb–N", "length_Å": 2.19, "order": 0.88}], "forming": [{"bond": "N–H", "length_Å": 1.479, "order": 0.28}], "moving_hydrogen's_intrinsic_charge_e": 0.14, "centre's_intrinsic_charge_e": 0.18, "atoms_Å": "Sb 0.000 0.000 0.000; H 0.195 0.871 1.462; H 1.609 0.697 -0.451; C 0.302 3.061 -0.668; N 0.772 1.752 -1.063; H 0.766 3.839 -1.281; H 0.585 3.243 0.370; H -0.792 3.157 -0.733; H 0.705 1.572 -2.055"}}, "rates": {"method": "Transition-state theory for this one path, with no tunnelling or recrossing. It's capped where the step or its reverse would outrun the collisions of hard spheres 5 Å across. No saddle in the product's spin was searched, nor the crossing to it, so the real rate may be higher or lower by powers of ten. It's the forward rate alone, in the high-pressure limit, so a small molecule at a reactor's pressure can be far slower, and a surface far faster. The rates aren't checked against measurements, and an error of 10 kJ/mol changes one 8-fold at 300 °C. The methods share their entropies, whose error can be tenfold too, and isn't in the spread.", "200 °C": {"log10_of_the_rate_per_s": {"ωB97M-V": -7.3, "PBE0-D3(BJ)": -5.9, "r²SCAN-D4": -5.3, "ωB97M(2)": -7.0, "CCSD(T)": -6.4}, "spread_across_methods_in_powers_of_ten": 2.0, "in_ωB97M-V": {"set_by": "the saddle", "ΔH_kJ_per_mol": 182, "log10_of_the_prefactor_of_exp(−ΔH/RT)_per_s": 12.9}}, "300 °C": {"log10_of_the_rate_per_s": {"ωB97M-V": -3.7, "PBE0-D3(BJ)": -2.5, "r²SCAN-D4": -2.0, "ωB97M(2)": -3.5, "CCSD(T)": -2.9}, "spread_across_methods_in_powers_of_ten": 1.6, "in_ωB97M-V": {"set_by": "the saddle", "ΔH_kJ_per_mol": 182, "log10_of_the_prefactor_of_exp(−ΔH/RT)_per_s": 12.9}}, "400 °C": {"log10_of_the_rate_per_s": {"ωB97M-V": -1.1, "PBE0-D3(BJ)": -0.2, "r²SCAN-D4": 0.3, "ωB97M(2)": -1.0, "CCSD(T)": -0.5}, "spread_across_methods_in_powers_of_ten": 1.4, "in_ωB97M-V": {"set_by": "the saddle", "ΔH_kJ_per_mol": 181, "log10_of_the_prefactor_of_exp(−ΔH/RT)_per_s": 12.9}}}, "species": [{"species": "SbH2(NHMe)", "name": "dihydrido(methylamido)antimony", "formula": "CH6NSb", "spin": "singlet", "starts_relaxed": {"by the learned potential": 24, "by DFT, until clearly higher": 2}, "in_PBE0-D3(BJ)": {"bonds_to_the_centre": [{"ligand": "H", "count": 1, "distances_Å": {"Sb–H": 1.713}, "bond_order": 0.96, "relaxed_force_constant_N_per_m": 222, "ligand's_intrinsic_charge_e": -0.11}, {"ligand": "H", "count": 1, "distances_Å": {"Sb–H": 1.728}, "bond_order": 0.93, "relaxed_force_constant_N_per_m": 206, "ligand's_intrinsic_charge_e": -0.14}, {"ligand": "NHMe", "count": 1, "distances_Å": {"Sb–N": 2.027}, "bond_order": 0.9, "relaxed_force_constant_N_per_m": 255, "ligand's_intrinsic_charge_e": -0.33}], "angles_degrees": {"H–Sb–H": [90], "H–Sb–N": [93, 98]}, "centre's_charge_e": {"intrinsic": 0.58, "Bader": 1.2}, "dipole_moment_D": 0.83, "highest_filled_level_eV": -6.76, "orbital_gap_eV": 5.99, "zero_point_energy_kJ_per_mol": 177.2, "entropy_at_298_K_J_per_mol_K": 317, "strongest_harmonic_infrared_bands_[cm⁻¹,km/mol]": [[480, 83], [1119, 57], [1880, 218], [1946, 169], [2984, 74]], "atoms_Å": "Sb 0.000 0.000 0.000; H -1.096 0.503 1.217; H 1.321 0.557 0.965; C -0.033 2.976 -0.472; N -0.275 1.687 -1.089; H -0.277 3.779 -1.174; H 0.998 3.128 -0.125; H -0.689 3.090 0.394; H 0.183 1.609 -1.986"}}, {"species": "SbH", "name": "antimony monohydride", "formula": "HSb", "spin": "triplet", "⟨S²⟩_in_ωB97M-V": 2.005, "spins_tried": ["singlet", "triplet"], "starts_relaxed": {"by the learned potential": 18, "by DFT, until clearly higher": 2}, "in_PBE0-D3(BJ)": {"bonds_to_the_centre": [{"ligand": "H", "count": 1, "distances_Å": {"Sb–H": 1.716}, "bond_order": 0.99, "relaxed_force_constant_N_per_m": 221, "ligand's_intrinsic_charge_e": -0.08}], "centre's_charge_e": {"intrinsic": 0.08, "Bader": 0.33}, "centre's_intrinsic_spin_population": 2.05, "dipole_moment_D": 0.19, "highest_filled_level_eV": -6.46, "orbital_gap_eV": 3.59, "zero_point_energy_kJ_per_mol": 11.6, "entropy_at_298_K_J_per_mol_K": 212, "strongest_harmonic_infrared_bands_[cm⁻¹,km/mol]": [[1936, 176]], "atoms_Å": "Sb 0.000 0.000 0.000; H -1.532 -0.690 0.351"}}, {"species": "MeNH2", "name": "methylamine", "formula": "CH5N", "smiles": "CN", "spin": "singlet"}], "run_times": ["search over shapes, conformers and spins, with the learned potential OrbMol-v2, 3 runs (2 to 9 atoms): 10 to 23 s each on 4 vCPUs (AMD EPYC, Intel Xeon).", "PBE0-D3(BJ) relaxations and vibrations, in the DFT code, 3 runs (2 to 9 atoms): 18 to 146 s each on 4 vCPUs (AMD EPYC).", "single points in four functionals, with PBE0's charges and bond orders, in the DFT code, 4 runs (2 to 9 atoms): 11 to 75 s each on 4 vCPUs (AMD EPYC).", "PBE0 single points without and with spin–orbit coupling, in the DFT code, 4 runs (2 to 9 atoms): 3 to 11 s each on 4 vCPUs (AMD EPYC).", "CCSD(T) in a triple-zeta basis, and MP2 in a quadruple-zeta one, in the DFT code, 2 runs (9 atoms): 28 to 29 s each on 8 vCPUs (AMD EPYC).", "CCSD(T) in a triple-zeta basis, and MP2 in a quadruple-zeta one, in the DFT code, 2 runs (2 to 7 atoms): 5 to 8 s each on 4 vCPUs (AMD EPYC).", "search for the saddle point, with the learned potential OrbMol-v2 (9 atoms): 86 s on 4 vCPUs (AMD EPYC).", "PBE0-D3(BJ) saddle search and vibrations, in the DFT code (9 atoms): 147 s on 4 vCPUs (AMD EPYC)."]}